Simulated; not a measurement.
{"formula": "Ni3IrGa2", "space_group": "P2/m", "property": "magnetic ground state among collinear orders", "method": {"name": "r²SCAN", "program": "dft", "known_error": "On metals with no moment on V to Ni or in an f shell in our tests, it told rightly whether a magnet has a net moment or is an antiferromagnet in 4 of 7, gave moments to 7 of 18 that have no magnetic order, and made weak magnets' moments several times too large. Its competing phases and elements may have used any of our builds. Put on one zero, their energies agreed within 0.13 meV per atom in nine of ten, but about one magnetic run in fifty ended in another state."}, "notes": ["The moments are spins alone, and a site's is that within a sphere whose radius is about 0.4 of its atom's shortest bond.", "A label such as Ni1 counts that element's sites, in the structure's order.", "The values with spin–orbit coupling rest on a further run, with no atom moved and the spins started along c. All the others leave it out.", "Moments that are too large can reverse the polarisation's sign, as they do in iron.", "In our tests r²SCAN made most magnetic metals' net moments too large, a few by over half. A weak moment can be several times too large, and even a large one may not be real."], "caution": "Some of these results are doubtful; see the notes after them.", "structure": {"cell": {"a": 4.354, "b": 2.693, "c": 6.303, "beta": 99.48}, "sites": [["Ni", "1a", 0, 0, 0], ["Ni", "2m", 0.2597, 0, 0.6532], ["Ir", "1e", 0.5, 0.5, 0], ["Ga", "2n", 0.2215, 0.5, 0.3242]], "relaxed_in": "r²SCAN", "starting_structure": "a calculated one from the Alexandria database"}, "values": {"magnetic_order": "ferromagnetic", "kind_of_order_is_decided_in_this_method": false, "net_moment_μB_per_formula_unit": 0.44, "magnetisation_T": 0.07, "site_moments_μB": {"Ni1": 0.05, "Ni2": 0.12, "Ir": 0.18}, "spin_polarisation_at_fermi_level_percent": -3, "with_spin_orbit": {"sizes_of_spin_moments_μB": {"Ir": 0.13}, "net_spin_moment_μB_per_formula_unit": 0.36}, "without_it_on_the_same_k_points": {"sizes_of_spin_moments_μB": {"Ir": 0.2}, "net_spin_moment_μB_per_formula_unit": 0.52}, "list_of_orders": [{"order": "parallel spins", "energy_meV_per_magnetic_atom": 0}, {"order": "spins opposed in all of the Ir–Ir pairs at 4.35 Å and all at 6.30 Å", "energy_meV_per_magnetic_atom": 0.7}, {"order": "spins opposed in all of the Ir–Ir pairs at 4.35 Å and none at 6.30 Å", "energy_meV_per_magnetic_atom": 1.0}, {"order": "spins opposed in none of the Ir–Ir pairs at 4.35 Å and all at 6.30 Å", "energy_meV_per_magnetic_atom": 1.7}]}, "ground_state": {"method": "r²SCAN", "program": "dft", "energy_above_hull_meV_per_atom": 71}, "notes_on_the_results": {"notes": ["By their coarse meshes of k-points, the list's energies can be several meV off.", "The polarisation is averaged over about 0.1 eV, and is negative since it favours the minority spin.", "The magnetic order is undecided, since the lowest states are too close to rank with confidence. One of them has opposed spins and no net moment, and the values are for another. DFT often gives a metal weak moments that the real one lacks, so this one's may not be real.", "This is the lowest state found from ten collinear starts. The list's distances and energies, per magnetic atom, are from rougher runs with fewer k-points, on the structure relaxed from parallel spins. With the two compared states relaxed and with the full k-points, the best other state lies 0.6 meV per magnetic atom higher. The list leaves out the state without moments, which lies at +2.8. The atoms that count as magnetic here are 2/3 of the Ni and all of the Ir."]}}